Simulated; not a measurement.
{"formula": "Li2BaSnSe4", "space_group": "I-42m", "property": "refractive index and optical absorption", "method": {"name": "r²SCAN+rVV10 by independent particles, moved to HSE06's gap, without excitons, local fields, phonons or spin–orbit coupling", "program": "dft", "known_error": "In our tests on 54 crystals with direct gaps over 1.2 eV, it missed the refractive index measured below the gap by 3% on average, while Abbe numbers were about a quarter too high, and absorption near the edge was often only half the measured."}, "notes": ["The onsets share the error of HSE06's gap. In our tests on 150 semiconductors to which it gave 1 to 4 eV, HSE06 missed the measured gap by 0.3 eV on average, and was up to about 1 eV too narrow in ionic ones.", "Coordinates of k are in the reciprocal axes of the conventional cell.", "The remaining notes are on the crystal's structure and ground state.", "The gap in r²SCAN+rVV10 is typically 20 to 30% too narrow, by our tests."], "values": {"refractive_index_at_long_wavelengths": 2.34, "electronic_permittivity": 5.45, "refractive_index_at_589_nm": 2.49, "refractive_index_at_589_nm_by_polarisation": {"across c": 2.51, "along c": 2.45}, "birefringence_at_long_wavelengths": 0.042, "birefringence_at_589_nm": 0.059, "abbe_number": null, "onset_of_direct_absorption_at_1_per_μm_eV": 3.36, "onset_above_band_gap_eV": 0.75, "onset_of_direct_absorption_at_10_per_μm_eV": 3.55, "direct_absorption_at_589_nm_per_μm": 0, "efficiency_of_an_ideal_solar_cell_0.5_μm_thick_by_direct_absorption_percent": 2.1}, "structure": {"cell": {"a": 7.114, "c": 8.46}, "sites": [["Li", "4d", 0, 0.5, 0.25], ["Ba", "2a", 0, 0, 0], ["Sn", "2b", 0, 0, 0.5], ["Se", "8i", 0.2048, 0.2048, 0.3269]], "relaxed_in": "r²SCAN+rVV10", "starting_structure": "a calculated one, made by putting other elements into a structure from the Materials Project or the Crystallography Open Database and relaxing it with the learned potential PET-OMat"}, "ground_state": {"method": "r²SCAN+rVV10", "program": "dft", "energy_above_hull_meV_per_atom": 0, "magnetic_order": "none"}, "notes_on_the_results": {"notes": ["Every transition is moved up by 0.55 eV, which makes the least direct gap 2.60 eV, as in HSE06. That is also its band gap.", "The transition across r²SCAN+rVV10's least direct gap, at the zone-boundary point k = (0, 0, 1), is forbidden or nearly so: its Kane energy 2|p|²/m is under 0.01 eV. The first transition at that point whose mean Kane energy is 1 eV or more lies 1.91 eV higher.", "Direct absorption that is under 1 per μm, but can still matter in a thick piece, begins at the least direct gap of 2.60 eV.", "Some polarisation reaches 1 per μm at 3.34 eV, and at 3.43 eV all of them do, a spread of 0.10 eV. By axis, it is first reached at 3.34 eV across c and 3.43 eV along c.", "Up to 10 eV, the mean ε₂, smoothed by 0.1 eV, has peaks of 7.6 at 3.8 eV and 9.6 at 5.7 eV.", "The mean index rises by 0.1359 from 656 to 486 nm, for an Abbe number of 10.9, which doesn't count, since the crystal absorbs at or near those wavelengths.", "Sunlight (AM1.5G) offers 5.0 mA/cm² above the band gap of 2.60 eV, of which a film 500 nm thick on a mirror, with no reflection at its front, absorbs 1.0. With only the radiative loss of a perfect absorber with that gap, a film's efficiency would be 2.1%."]}, "run_times": {"this_property": ["HSE06 single point with band energies (8 atoms, 75 k-points, bands at 1 k-point): 16 s on 16 vCPUs (AMD EPYC).", "r²SCAN+rVV10 single point with independent-particle optics (8 atoms, 72 k-points, 36-point k-mesh for the optics, 91 bands, k·p interpolation between the k-points): 48 s on 4 vCPUs (Intel Xeon).", "r²SCAN+rVV10 single point with independent-particle optics (8 atoms, 72 k-points, 1 k-point for the optics, 20 empty bands): 27 s on 4 vCPUs (Intel Xeon).", "Together these used 9.3 vCPU-minutes."]}}